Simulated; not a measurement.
{"formula": "C4H16Br3CeO4", "space_group": "P-1", "property": "band gap and magnetic moments under pressure", "method": {"name": "r²SCAN+rVV10, from cells of slightly less and more volume with the shape and atoms relaxed, at 0 K", "program": "dft", "known_error": "In our tests of r²SCAN on nine mostly stiff crystals without moments, the gap's dE/d ln V was on average 1.0 eV from the measured one and its dE/dP 7 meV per GPa, though a soft crystal's error per GPa can be many times that, and those tests say nothing of a magnet's slopes."}, "notes": ["Its molecules, chains or layers are only weakly bound to one another, so the modulus, and any slope per GPa, is rough.", "The remaining notes are on the crystal's structure and ground state.", "r²SCAN leaves the 4f electron of trivalent Ce at the Fermi level, which can make an insulator a metal. A partly filled 4f shell has several states in r²SCAN, and a calculation can end in one that is up to 0.1 eV per atom above the lowest.", "r²SCAN+rVV10 can choose the wrong magnetic order, or give one to a crystal that really has none."], "caution": "Some of these results are doubtful; see the notes after them.", "values": {"gap_slope_with_pressure_meV_per_GPa": -10.1, "gap_slope_with_log_volume_eV": 0.13, "least_direct_gap_slope_with_log_volume_eV": 0.09, "log_moment_slope_with_log_volume": null, "hydrostatic_bulk_modulus_GPa": 12.9}, "structure": {"cell": {"a": 8.306, "b": 8.719, "c": 10.424, "alpha": 112.4, "beta": 91.58, "gamma": 106.38}, "sites": [["Ce", "2i", 0.1647, 0.2759, 0.1803], ["H", "2i", 0.0083, 0.4118, 0.8763], ["H", "2i", 0.0191, -0.0249, 0.3576], ["H", "2i", 0.0141, 0.8303, 0.5221], ["H", "2i", 0.0817, 0.5391, 0.6646], ["H", "2i", 0.1292, 0.3468, 0.7394], ["H", "2i", 0.1587, 0.9811, 0.8072], ["H", "2i", 0.2164, 0.5509, 0.8863], ["H", "2i", 0.1912, 0.023, 0.6139], ["H", "2i", 0.2416, 0.733, 0.3689], ["H", "2i", 0.3466, 0.8388, 0.2633], ["H", "2i", 0.4017, 0.8811, 0.7153], ["H", "2i", 0.3545, 0.7687, 0.8279], ["H", "2i", 0.4068, 0.5878, 0.1386], ["H", "2i", 0.4695, 0.0369, 0.1188], ["H", "2i", 0.4942, 0.3469, 0.358], ["H", "2i", 0.4661, 0.7891, 0.3798], ["C", "2i", 0.0656, 0.9449, 0.6202], ["C", "2i", 0.1, 0.458, 0.816], ["C", "2i", 0.3468, 0.7462, 0.31], ["C", "2i", 0.456, 0.8457, 0.7923], ["O", "2i", 0.024, 0.5388, 0.7453], ["O", "2i", 0.0783, 0.8834, 0.7282], ["O", "2i", 0.3227, 0.5761, 0.2008], ["O", "2i", 0.4315, 0.2511, 0.2699], ["Br", "2i", 0.1268, 0.8829, 0.0548], ["Br", "2i", 0.2488, 0.4695, 0.4955], ["Br", "2i", 0.3588, 0.2502, 0.9382]], "relaxed_in": "r²SCAN+rVV10", "starting_structure": "a measured one from the Crystallography Open Database"}, "ground_state": {"method": "r²SCAN+rVV10", "program": "dft", "energy_above_hull_meV_per_atom": 118, "band_gap_eV": 1.03, "magnetic_order": "ferromagnetic", "kind_of_order_is_decided_in_this_method": false}, "notes_on_the_results": {"notes": ["With 2% less and more volume (steps of 0.02 in ln V), and the shape and atoms relaxed, in the same magnetic order, the pressure changes by +0.27 and −0.24 GPa, which is a bulk modulus of 12.9 GPa. Each 1% of volume changes a by 0.39%, b by 0.51% and c by 0.31%, and the angles too.", "The r²SCAN+rVV10 gap changes by −3 meV when squeezed and by +2 meV when stretched, so dE/d ln V is 0.13 eV and dE/dP is −10.1 meV per GPa.", "The least direct gap changes by −2 meV when squeezed and by +2 meV when stretched, so its dE/d ln V is 0.09 eV and its dE/dP is −7.0 meV per GPa.", "The moments are too weak for a slope, at 0.039 μB per atom. From the squeezed cell to the stretched one, the integral of the spin density's size is 0.039, 0.039 and 0.039 μB per atom.", "A slope of under 1 eV in the volume is within the method's error, so even its sign is unsure.", "The remaining notes are on the crystal's structure and ground state.", "The magnetic order is undecided, since the lowest states are too close to rank with confidence.", "Beside the open 4f shell of trivalent Ce, the gap in r²SCAN+rVV10 usually opens at the 4f levels, and one of this size was typically a third of HSE06's in our tests."]}, "run_times": {"this_property": ["r²SCAN+rVV10 relaxation in a fixed cell, 5 runs (56 atoms, 72 k-points, spin-polarised): from 11 min (1 step) to 19 min (11 steps) on 16 vCPUs, summing to 78 min.", "r²SCAN+rVV10 relaxation in a fixed cell, 6 runs (56 atoms, 72 k-points, spin-polarised): from 6.1 min (4 steps) to 21 min (14 steps) on 32 vCPUs (AMD EPYC), summing to 85 min.", "r²SCAN+rVV10 relaxation in a fixed cell, with its SCF unconverged, 6 runs (56 atoms, 72 k-points, spin-polarised): 4.4 to 9.5 min each on 16 vCPUs, summing to 40 min.", "r²SCAN+rVV10 single point with band energies, 3 runs (56 atoms, 72 k-points, bands at 67 k-points, spin-polarised): 51 s to 5.0 min each on 16 vCPUs, summing to 7.9 min.", "Together these used 79 vCPU-hours."]}}